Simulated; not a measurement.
{"formula": "CaCeNb2O8", "space_group": "I-4", "property": "spin–orbit splittings at the band edges", "method": {"name": "r²SCAN with spin–orbit coupling", "program": "dft", "known_error": "In our tests on 11 semiconductors with no atom heavier than tellurium, r²SCAN's split-off energies were typically 5% under the measured ones (in Carrier and Wei, arXiv:cond-mat/0403409), while its gaps are usually too narrow, and its spin splittings have had only one test against measurement (Sakano et al., arXiv:1205.3005)."}, "notes": ["The bands, and so the gap, were made self-consistent with spin–orbit coupling, with no atom moved.", "Coordinates of k are in the reciprocal axes of the conventional cell.", "The remaining notes are on the crystal's structure and ground state.", "The gap in r²SCAN is typically 20 to 30% too narrow, by our tests."], "structure": {"cell": {"a": 5.241, "c": 11.044}, "sites": [["Ca", "2a", 0, 0, 0], ["Ce", "2c", 0, 0.5, 0.25], ["Nb", "2b", 0, 0, 0.5], ["Nb", "2d", 0, 0.5, 0.75], ["O", "8g", 0.1731, 0.2445, 0.4073], ["O", "8g", 0.1817, 0.7461, 0.8379]], "relaxed_in": "r²SCAN", "starting_structure": "a calculated one from the Alexandria database"}, "values": {"r²SCAN_gap_without_the_coupling_eV": 1.91, "r²SCAN_gap_with_the_coupling_eV": 1.76, "valence_top_at": "near k = (0.35, 0.05, 0.99)", "conduction_bottom_at": "near k = (0.26, 0.39, 0.96)", "valence_spin_splitting_meV": 23, "conduction_spin_splitting_meV": 45}, "ground_state": {"method": "r²SCAN", "program": "dft", "energy_above_hull_meV_per_atom": 23, "magnetic_order": "none"}, "notes_on_the_results": {"notes": ["Without the coupling, neither edge is a threefold level that lies clear of the other bands, so no split-off energy is given.", "Spins at the valence edge: the band's two branches lie 23 meV apart. The edge is a valley away from the k-points at which time reversal makes them meet, so it has no linear coefficient.", "Spins at the conduction edge: the next level's spin isn't opposed to the edge's. The edge and the nearest level with an opposed spin lie 45 meV apart. The edge is a valley away from the k-points at which time reversal makes them meet, so it has no linear coefficient. Of such points the band comes nearest to the edge at the zone-boundary point k = (0.5, 0.5, 0), 18 meV higher, near which its branches part by 2αk, with α of 0.09 eV Å along [1 −2 0] and 0.05 across it."]}, "run_times": {"this_property": ["r²SCAN+SOC single point with band energies (12 atoms, 75 k-points, with a search for the band edges over many further k-points): 43 s on 16 vCPUs (Intel Xeon)."]}}